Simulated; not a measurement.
{"formula": "In8GaSn6", "space_group": "R-3", "property": "relaxed structure and formation energy", "method": {"name": "r²SCAN", "program": "dft", "known_error": "On alloys and other crystals with few anions or none in our tests, it missed measured formation enthalpies by 0.05 eV per atom and volumes by 1.5% on average. Its competing phases and elements may have used any of our builds. Put on one zero, their energies agreed within 0.13 meV per atom in nine of ten, but about one magnetic run in fifty ended in another state."}, "notes": ["DFT took every step of the relaxation. No distortion of lower symmetry was looked for, except any that an order of spins or orbitals brings, so the crystal may be unstable against one.", "The values with spin–orbit coupling rest on a further run, with no atom moved. All the others leave it out.", "The hull is built from a list of measured and predicted phases of these elements, in the same method. Most of those were relaxed by a learned potential and then loosely by DFT, which in a few left the potential's cell as it was.", "The states at the Fermi level are averaged over about 0.1 eV.", "A label such as In1 counts that element's sites, in the structure's order.", "The formation energy is relative to tetragonal In, α-Ga and grey Sn.", "Our list of phases has no other structure of this formula, so none was compared.", "r²SCAN puts grey tin, the reference for Sn, about 0.1 eV per atom too far below white tin, the metal (against the real difference in Mehl et al., arXiv:2010.07168). So a metal's formation energy can be about 0.1 eV too high for each Sn atom, as our fit to measured intermetallics also finds, with a wide scatter. That changes its energy above the hull only where elemental Sn is a competing phase."], "caution": "Some of these results are doubtful; see the notes after them.", "structure": {"cell": {"a": 8.825, "c": 18.383}, "sites": [["In", "6c", 0, 0, 0.4187], ["In", "18f", 0.0706, 0.2459, 0.1475], ["Ga", "3a", 0, 0, 0], ["Sn", "18f", 0.0859, 0.7962, 0.6945]], "relaxed_in": "r²SCAN", "before_relaxation": {"source": "a calculated one from the Alexandria database", "space_group": "R-3", "cell": {"a": 8.708, "c": 18.998}, "sites": [["In", "6c", 0, 0, 0.4204], ["In", "18f", 0.0618, 0.246, 0.1403], ["Ga", "3a", 0, 0, 0], ["Sn", "18f", 0.0492, 0.7708, 0.6969]]}}, "values": {"formation_energy_eV_per_atom": 0.111, "energy_above_hull_meV_per_atom": 111, "cohesive_energy_eV_per_atom": 2.66, "band_gap_eV": 0.0, "states_at_fermi_level_per_eV_per_atom": 0.4, "unenhanced_sommerfeld_coefficient_mJ_per_K2_per_mol_of_atoms": 0.93, "density_g_per_cm3": 6.83, "volume_Å3_per_atom": 27.55, "magnetic_order": "none", "formation_energy_with_spin_orbit_eV_per_atom": 0.113, "band_gap_with_spin_orbit_eV": 0.0, "states_at_fermi_level_with_spin_orbit_per_eV_per_atom": 0.4, "dimensions_of_bonding": 3, "is_polar": false, "nearest_neighbours_Å": {"Ga–Sn": 2.97, "In–In": 2.99, "In–Sn": 3.08}, "neighbours": {"In1": "7 In (1 at 2.99, 3 at 3.44 and 3 at 3.74 Å) and 3 Sn at 3.08 Å", "In2": "4 Sn at 3.16 to 3.48 Å, 7 In at 3.32 to 3.76 Å and 1 Ga at 3.33 Å", "Ga": "6 Sn at 2.97 Å and 6 In at 3.33 Å [icosahedron]", "Sn": "1 Ga at 2.97 Å, 5 In at 3.08 to 3.48 Å and 2 Sn at 3.10 Å"}, "lowest_mixture_of_other_formulas": [{"formula": "In", "share_of_atoms": 0.533}, {"formula": "Sn", "share_of_atoms": 0.4}, {"formula": "Ga", "share_of_atoms": 0.067}], "energy_above_that_mixture_meV_per_atom": 111, "lower_form_from_a_second_start": {"space_group": "R-3m", "cell": {"a": 9.035, "c": 17.423}, "sites": [["In", "6c", 0, 0, 0.4147], ["In", "18h", 0.1243, 0.8757, 0.1584], ["Ga", "3a", 0, 0, 0], ["Sn", "18h", 0.1477, 0.8523, 0.6995]]}}, "notes_on_the_results": {"notes": ["Started from a learned potential's guess instead, DFT relaxes the crystal into another form, with space group R-3m and 27.37 Å³ per atom, which is 4 meV per atom lower.", "Neighbours in that form: In1 has 7 In (1 at 2.97, 3 at 3.54 and 3 at 3.65 Å) and 3 Sn at 3.05 Å. In2 has 5 Sn (2 at 3.28, 2 at 3.37 and 1 at 3.47 Å), 6 In at 3.28 to 3.65 Å and 1 Ga at 3.38 Å. Ga has 6 Sn at 2.96 Å and 6 In at 3.38 Å [icosahedron]. Sn has 1 Ga at 2.96 Å, 6 In at 3.05 to 3.47 Å and 2 Sn at 3.12 Å.", "The other values and the later notes are of the crystal, and not of that form.", "No moments survive from a start with parallel spins."]}, "run_times": {"relaxation_and_ground_state": ["The learned potential PET-MAD, first guess at the structure, which DFT may not use (15 atoms): 17 s on 4 vCPUs (AMD EPYC).", "r²SCAN single point, 5 runs (15 atoms): from 8 s (80 k-points, light settings) to 10 s (3×3×3 k-mesh, spin-polarised) on 4 vCPUs (AMD EPYC), summing to 45 s.", "r²SCAN single point, 9 runs: from 5 s to 40 s (both of those: 15 atoms, 80 k-points, spin-polarised, light settings) on 16 vCPUs, summing to 2.5 min.", "r²SCAN relaxation, 4 runs (15 atoms): from 14 s (50 k-points, 6 steps) to 54 s (324 k-points, 5 steps) on 16 vCPUs, summing to 1.7 min.", "r²SCAN single point with band energies (15 atoms, 5×5×5 k-mesh, bands at 112 k-points): 14 s on 16 vCPUs (AMD EPYC).", "r²SCAN single point with density of states (15 atoms, 50 k-points, 400-point k-mesh for the density of states): 27 s on 16 vCPUs (Intel Xeon).", "r²SCAN+SOC single point with density of states (15 atoms, 50 k-points, 400-point k-mesh for the density of states): 23 s on 16 vCPUs (AMD EPYC).", "Together these used 88 vCPU-minutes."]}}